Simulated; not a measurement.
{"formula": "TbOCl", "space_group": "P4/nmm", "property": "band gap under pressure", "method": {"name": "r²SCAN, from cells of slightly less and more volume with the shape and atoms relaxed, at 0 K", "program": "our DFT code", "known_error": "In our tests of r²SCAN on nine mostly stiff crystals without moments, the gap's dE/d ln V was on average 1.0 eV from the measured one and its dE/dP 7 meV per GPa, though a soft crystal's error per GPa can be many times that; none of those tests used our PAW files with 4f in the core."}, "notes": ["With 4f held in the core, the band edges are those of the other electrons, and the real crystal may have a 4f level between them.", "The remaining notes are on the crystal's structure and ground state.", "Tb is calculated as trivalent, with its 4f electrons held in the core, so their moment and levels are left out. Its PAW file is pslibrary's, regenerated with an added f projector that was set by agreement with VASP.", "Tb's filled 4f level can really lie above the anions' bands, and narrow the gap greatly.", "The gap in r²SCAN is usually too narrow, unless a real 4f level lies inside it."], "structure": {"origin_choice": 2, "cell": {"a": 3.903, "c": 6.687}, "sites": [["Tb", "2c", 0.25, 0.25, 0.1687], ["O", "2a", 0.75, 0.25, 0], ["Cl", "2c", 0.25, 0.25, 0.6293]], "relaxed_in": "r²SCAN", "starting_structure": "a calculated one from the Open Quantum Materials Database"}, "values": {"gap_slope_with_pressure_meV_per_GPa": -58.0, "gap_slope_with_log_volume_eV": 4.63, "least_direct_gap_slope_with_log_volume_eV": 4.63, "hydrostatic_bulk_modulus_GPa": 79.8}, "ground_state": {"method": "r²SCAN", "program": "our DFT code", "energy_above_hull_meV_per_atom": 0, "band_gap_eV": 5.55, "magnetic_order_without_4f_moments": "none"}, "notes_on_the_results": {"notes": ["With 2% less and more volume (steps of 0.02 in ln V), and the shape and atoms relaxed, the pressure changes by +1.78 and −1.41 GPa, which is a bulk modulus of 79.8 GPa. Each 1% of volume changes a by 0.15% and c by 0.70%.", "The r²SCAN gap changes by −89 meV when squeezed and by +96 meV when stretched, so dE/d ln V is 4.63 eV and dE/dP is −58.0 meV per GPa.", "The gap stays direct, so the least direct gap has nearly the same slope."]}, "run_times": {"this_property": ["Our DFT code, r²SCAN relaxation in a fixed cell, 7 runs (6 atoms, 384 k-points): from 11 s (2 steps) to 19 s (4 steps) on 4 vCPUs (AMD EPYC), summing to 99 s.", "Our DFT code, r²SCAN single point with band energies, 3 runs (6 atoms, 96 k-points, bands at 43 k-points): 8 to 9 s each on 4 vCPUs (AMD EPYC), summing to 26 s.", "Together these used 8.3 vCPU-minutes."]}}